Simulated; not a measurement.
{"formula": "PdS2", "space_group": "Pbca", "property": "the gap in a hybrid whose share of exact exchange follows the crystal's screening", "method": {"name": "a dielectric-dependent hybrid, starting from the crystal as relaxed in r²SCAN", "program": "dft", "run_in": "DD-r²SCANH with spin–orbit coupling", "in_general": "DD-r²SCANH is r²SCAN with a share 1/ε∞ of exact exchange at every range. Elements beyond Ni bring spin–orbit coupling, except beside some lanthanides. Zero-point motion, narrowing wide gaps by up to 1 eV, is omitted. Allowing for both, over 39 solids (Riemelmoser et al., 2026, Nat. Commun. 17, 8323) its mean error was 0.1 eV for gaps under 4.5 eV and 0.4 above. HSE06 rivals it only below 2 eV. The DFT code gives the permittivity and the levels, and our own scripts find the band edges among them.", "caveats": ["This hybrid has no fitted number, but its authors chose r²SCAN as its base by agreement with measured band gaps, and this crystal may have been among those compared."]}, "notes": ["The DFT code calculated the crystal as relaxed in r²SCAN, with no atom moved, in the dielectric-dependent hybrid DD-r²SCANH, which here is r²SCAN with 8.9% exact exchange at every range."], "caution": "Some of these results are doubtful; see the notes after them.", "structure": {"cell": {"a": 5.48, "b": 5.568, "c": 7.89}, "sites": [["Pd", "4a", 0, 0, 0], ["S", "8c", 0.1048, 0.1106, 0.4213]], "relaxed_in": "r²SCAN", "starting_structure": "a measured one from the Crystallography Open Database"}, "values": {"band_gap_by_DD-r²SCANH_in_eV": 0.91, "excess_of_the_least_direct_gap_over_the_band_gap_by_DD-r²SCANH_in_eV": 0.83, "electronic_permittivity_by_r²SCAN": 11.18}, "notes_on_the_results": {"notes": ["That share is the inverse of the electronic permittivity, which by perturbation theory in r²SCAN is 11.2, the mean of the principal values 5.3, 14.0 and 14.2. One share is a rough description of screening that differs so much by direction.", "Band gap in DD-r²SCANH, with spin–orbit coupling: 0.91 eV, indirect, from Γ to a point near k = (0.4, 0.46, 0). The least direct gap is 1.75 eV, at a point near k = (0.27, 0.01, 0). Without the coupling the band gap is 0.92 eV. The change that the coupling makes was found on a coarser k-mesh. Here k is in the reciprocal axes of the conventional cell."]}, "run_times": {"this_calculation": ["r²SCAN DFPT permittivity and Born charges with their ground state (12 atoms, 96 k-points, 384-point k-mesh for the field's response in a reduced basis): 2.3 min on 16 vCPUs (AMD EPYC).", "r²SCAN-based global hybrid single point, 4 runs (12 atoms): from 22 s (24 k-points) to 39 s (64 k-points) on 16 vCPUs, summing to 2.1 min.", "r²SCAN-based global hybrid single point with band energies, 2 runs (12 atoms): 55 s (24 k-points, bands at 7 k-points) and 1.8 min (64 k-points, bands at 5 k-points) on 16 vCPUs (AMD EPYC).", "r²SCAN+SOC single point with band energies (12 atoms, 72 k-points, with a search for the band edges over many further k-points): 5.3 min on 16 vCPUs (Intel Xeon).", "r²SCAN-based global hybrid+SOC single point (12 atoms, 24 k-points): 3.3 min on 16 vCPUs (AMD EPYC).", "r²SCAN-based global hybrid+SOC single point with band energies (12 atoms, 24 k-points, bands at 2 k-points): 2.4 min on 16 vCPUs (AMD EPYC).", "Together these used 4.8 vCPU-hours."]}}